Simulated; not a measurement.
{"formula": "Ba2Au5Ga", "space_group": "I4mm", "property": "plasma frequency and Fermi velocity", "method": {"name": "r²SCAN", "program": "The DFT code and BoltzTraP2 26.3.1", "known_error": "In our tests on 28 metals, its plasma frequencies missed the measured ones by 13% in the median and were mostly too high, most of all in the magnets Fe and FeSn, at 1.7 and 2.6 times the measured."}, "notes": ["BoltzTraP2 interpolated the bands from 244 irreducible k-points. The sums over the Fermi surface are at 300 K, without spin–orbit coupling. The plasma frequency is Drude's, unscreened. All electrons are taken to have one mean free path λ, which isn't calculated. Correlations that make electrons heavier are left out."], "values": {"plasma_frequency_eV": 4.16, "rms_fermi_velocity_1e5_m_per_s": 7.09, "resistivity_times_mean_free_path_1e-16_ohm_m2": 21.2, "lowest_plasma_frequency_eV": 2.85, "highest_plasma_frequency_eV": 4.68, "resistivity_times_mean_free_path_along_best_axis_1e-16_ohm_m2": 17.4, "resistivity_times_mean_free_path_along_worst_axis_1e-16_ohm_m2": 38.4}, "structure": {"cell": {"a": 6.622, "c": 9.877}, "sites": [["Ba", "4b", 0, 0.5, 0], ["Au", "2a", 0, 0, 0.0751], ["Au", "8c", 0.2313, 0.2313, 0.2547], ["Ga", "2a", 0, 0, 0.8169]], "relaxed_in": "r²SCAN", "starting_structure": "a calculated one from the Alexandria database"}, "ground_state": {"method": "r²SCAN", "program": "dft", "energy_above_hull_meV_per_atom": 84, "magnetic_order": "none"}, "notes_on_the_results": {"notes": ["The plasma frequency is 4.68 eV in the ab plane and 2.85 along c, with a root mean square of 4.16. On their own k-mesh, these sums have 0.36 states per eV and atom at the Fermi level.", "The resistivity times λ is 17.4 × 10⁻¹⁶ Ω m² in the ab plane and 38.4 along c, with a harmonic mean of 21.2."]}, "run_times": {"this_property": ["r²SCAN single point with band energies, 2 runs (8 atoms, 200 k-points): 24 s (bands at 40 k-points) and 41 s (bands at 102 k-points) on 4 vCPUs (AMD EPYC).", "r²SCAN single point with band energies, 3 runs (8 atoms, 200 k-points): from 23 s to 29 s (both of those: bands at 320 k-points) on 16 vCPUs (AMD EPYC), summing to 77 s.", "BoltzTraP2, band interpolation and Boltzmann transport, 3 runs (8 atoms): from 6 s (4 bands, 40 irreducible k-points) to 6 s (4 bands, 244 irreducible k-points) on 4 vCPUs (Intel Xeon), summing to 18 s.", "Together these used 26 vCPU-minutes."]}}